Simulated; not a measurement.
{"formula": "VPt12Sn3", "space_group": "P4/mmm", "property": "electric field gradients and quadrupole couplings", "method": {"name": "r²SCAN", "program": "dft", "known_error": "These runs use the DFT code's usual PAW data, as the ground state did."}, "notes": ["The gradients are for atoms at rest. Vzz is the tensor's principal value of largest size. A coupling is the size of eQVzz/h, for the isotope's tabulated quadrupole moment Q (Stone, IAEA, INDC(NDS)-0833, 2021). A site's number counts its element's sites in the structure's order.", "Spin–orbit coupling is left out, which can move the gradients at and beside Pt and Sn. In our tests it moved some heavy elements' by next to nothing, and Bi's in Bi₂Se₃ by over half.", "The gradients are those of the magnetic state, whose order, uneven filling of the orbitals or slight distortion can give a site a gradient or an asymmetry that the structure's symmetry forbids. Where it makes a site's atoms differ, the largest is given. An NQR line leaves out the hyperfine field of that order, which would split it.", "The remaining notes are on the crystal's structure and ground state.", "r²SCAN can give a metal moments that are too large, or that the real one lacks, and can choose the wrong order."], "caution": "Some of these results are doubtful; see the notes after them.", "structure": {"cell": {"a": 3.99, "c": 16.015}, "sites": [["V", "1a", 0, 0, 0], ["Pt", "1c", 0.5, 0.5, 0], ["Pt", "1d", 0.5, 0.5, 0.5], ["Pt", "2h", 0.5, 0.5, 0.2458], ["Pt", "4i", 0, 0.5, 0.1171], ["Pt", "4i", 0, 0.5, 0.3729], ["Sn", "1b", 0, 0, 0.5], ["Sn", "2g", 0, 0, 0.2458]], "relaxed_in": "r²SCAN", "starting_structure": "a calculated one from the Alexandria database"}, "values": {"sites": {"V": {"Vzz_1e21_V_per_m2": -3.39, "asymmetry": 0.0, "isotope": "51V", "quadrupole_coupling_size_MHz": 4.26, "highest_NQR_line_MHz": 0.913}, "Pt1": {"Vzz_1e21_V_per_m2": -8.56, "asymmetry": 0.0, "Vzz_axis": "along c"}, "Pt2": {"Vzz_1e21_V_per_m2": -16.5, "asymmetry": 0.0, "Vzz_axis": "along c"}, "Pt3": {"Vzz_1e21_V_per_m2": -16.6, "asymmetry": 0.0, "Vzz_axis": "along c"}, "Pt4": {"Vzz_1e21_V_per_m2": -12.9, "asymmetry": 0.12, "Vzz_axis": "at right angles to c"}, "Pt5": {"Vzz_1e21_V_per_m2": -17.2, "asymmetry": 0.1, "Vzz_axis": "at right angles to c"}, "Sn1": {"Vzz_1e21_V_per_m2": 0.93, "asymmetry": 0.0}, "Sn2": {"Vzz_1e21_V_per_m2": 1.16, "asymmetry": 0.0}}}, "ground_state": {"method": "r²SCAN", "program": "dft", "energy_above_hull_meV_per_atom": 4, "magnetic_order": "ferromagnetic", "kind_of_order_is_decided_in_this_method": false}, "notes_on_the_results": {"notes": ["At Pt1, a coarser mesh of k-points changes the gradient by 8%.", "By Löwdin's projections in the DFT code, Pt2's d orbitals hold 9.08 electrons, and dxy + dx²−y² − (dxz + dyz)/2 − dz² is 0.00, with z along the axis of Vzz; Pt3's d orbitals hold 9.08 electrons, and dxy + dx²−y² − (dxz + dyz)/2 − dz² is +0.01, with z along the axis of Vzz; Pt5's d orbitals hold 9.08 electrons, and dxy + dx²−y² − (dxz + dyz)/2 − dz² is 0.00, with z along the axis of Vzz. These counts move charge from anions to cations, so they compare only between sites with like neighbours, and to about 0.03 electron. A positive imbalance makes Vzz more positive, but uneven p orbitals, which aren't counted, often outweigh it.", "The gradient at Pt1, Pt2, Pt3, Pt4 and Pt5 is what is left of large parts that cancel.", "At V, Sn1 and Sn2, a coarser mesh of k-points may change the gradient by up to a quarter, or by 0.04 × 10²¹ V/m² where it is small.", "We haven't compared a gradient at Pt1, Pt2, Pt3, Pt4 and Pt5 with measurement, so the known error doesn't cover it.", "The remaining notes are on the crystal's structure and ground state.", "The magnetic order is undecided, since the lowest states are too close to rank with confidence."]}, "run_times": {"this_property": ["r²SCAN single point with electric field gradients (16 atoms, 726 k-points, spin-polarised): 5.5 min on 16 vCPUs (Intel Xeon).", "r²SCAN single point with electric field gradients on a coarser k-mesh as a check (16 atoms, 324 k-points, spin-polarised): 2.7 min on 4 vCPUs (Intel Xeon).", "r²SCAN single point (16 atoms, 1,152 k-points, spin-polarised): 2.0 min on 16 vCPUs (AMD EPYC).", "Together these used 2.2 vCPU-hours."]}}